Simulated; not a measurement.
{"what": "Modifying a surface, as before an etch: NH₂ replaced by F, on AlN(0001), with NH₂ on three in four of the top Al atoms and NH₃ on the rest", "coverage": "1 exchange in the cell, which is 1.0 per nm², or 1/12 for each (1×1) cell of the unreconstructed face", "series": "The coverage changes, through 1, 3, 6 and 9 in the cell.", "method": "Plane-wave PAW DFT in our DFT code, with a smooth cutoff centred on 570 eV, a Γ-centred 2×2 mesh, a dipole correction, and Gaussian smearing of 0.02 eV, extrapolated to zero. Slabs and gases were relaxed in r²SCAN+rVV10. RPBE, rev-vdW-DF2 and HSE06 are single points on the r²SCAN+rVV10 structures and lattice, and of those only rev-vdW-DF2 has dispersion. The cell keeps the untreated lattice, so a modified layer can be strained. Energies have no zero-point, thermal or spin–orbit terms, and none is a barrier. Each slab's energy had a search for lower electronic states, spin-polarised ones included (a lighter one in HSE06). Each gas is the lowest of a few shapes, in each functional's own lowest spin, which needn't be the measured ground state.", "starting_surface": "Al₄₈H₃₆N₆₀, over 100.1 Å². The slab was cut from the bulk crystal, with 4 bilayers, and H on three in four of the back's N atoms, which fills its bands. The lowest 2 bilayers and those H are held. The best arrangements from annealing with the learned potential PET-MAD-S were at most 0.01 eV lower in DFT. The slab is undoped, so the field of the crystal's spontaneous polarisation isn't screened by carriers. Its lowest empty level lies at its back, which narrows its gap and can take an adsorbate's electron.", "search": "Basin hopping with short anneals, on the learned potentials PET-MAD-XS and PET-MAD-S (1.6), which have no spin, tried 4,380 structures, with the added atoms on the surface, in its bonds and beneath it. The lowest structures on like materials and with other added elements were also tried here, first on a learned potential. The surface's own atoms could move, but none was added or lost beyond the exchange, which fixes only the net composition. A structure didn't count if a molecule had come off (but for a hydride that hydrogen bonds hold), if two like added atoms had bonded, if one lay among the held atoms, or if it stood over 6 Å above the starting top. DFT calculated 14 of them and relaxed 13, with PET-MAD-S choosing the optimiser's steps. The lowest in this cell needn't be the real surface's form, nor one that it can reach.", "known_errors": "This surface's values haven't been checked against measurements. On elemental metals, r²SCAN+rVV10 overbound 14 measured adatoms by a mean 12% of their bonds (0.41 eV), and RPBE erred by 5%. Against nine measured enthalpies of reactions among main-group gases, the bare electronic energies were off by a mean 2% (0.16 eV) in r²SCAN+rVV10, 8% in RPBE, 5% in rev-vdW-DF2 and 2% in HSE06. Against four of tungsten's fluorides, which also lack spin–orbit coupling, r²SCAN+rVV10 overbound by a mean 7% (0.9 eV). Removal energies haven't been checked against measurements, and aren't etch rates. They can jump by several eV between coverages, with how well the hole heals. Of about 1,600 whose remaining atoms another calculation also reached, a fifth were over 10% lower with the rest in its lowest known form. RPBE's removal energies can be far below the others'. In one test each on Si, TiN and HfO₂, relaxing the slabs in RPBE at its own volume raised them by 1, 5 and 19% (up to 0.65 eV), which closed under a fifth of that difference. A second search, twice as hard and from another seed, ended over 0.05 eV a cell above or below the first in 3 of 78 plain overlayers, and in 33 of 76 rebuilt layers. Those 33 differed by a median 3% of the mean reaction energy (0.04 eV), and four by over 10%. On the same structures and one k-point, VASP differed from our DFT code by a mean 0.7% in both 173 reaction energies (0.01 eV) and 100 removal energies (0.03 eV).", "lowest_structure_in_r²SCAN+rVV10": "The added atoms lie on the surface, and break none of its back bonds.", "reaction_energies_eV (negative is downhill)": [{"reaction": "NH₂(surface) + HF(g) → F(surface) + NH₃(g)", "mean_from_the_starting_surface": {"r²SCAN+rVV10": -1.72, "RPBE": -1.93, "rev-vdW-DF2": -1.66, "HSE06": -1.76}, "methods_on_its_sign": "they agree"}, {"reaction": "NH₂(surface) + 1/2 F₂(g) → F(surface) + 1/2 N₂(g) + H₂(g)", "mean_from_the_starting_surface": {"r²SCAN+rVV10": -3.54, "RPBE": -3.82, "rev-vdW-DF2": -3.53, "HSE06": -3.55}, "methods_on_its_sign": "they agree"}], "the_modified_layer": {"about": "All in r²SCAN+rVV10, as means over each group. For the surface's own atoms, two numbers are the values before and after the modification. Bonds are judged by distance. A back bond joins two of the starting surface's atoms, other than H and terminal groups, and counts as broken once it's 25% longer or another atom has gone into it. ICOHP (more negative for a stronger covalent bond, and not a bond energy) and the bond order ICOBI come from our DFT code's own, still provisional projection, and compare only between bonds of the same elements. Bader's charges are left out where their basins are in doubt. Löwdin's depend on the projection, and show only trends.", "added_atoms": [{"atoms": "1 F, bonded to 1 Al", "height_over_those_Å": 1.72, "Bader_charge_e": -0.9, "Löwdin_charge_e": -0.56, "F–Al": {"length_Å": 1.721, "ICOHP_eV": -6.92, "ICOBI": 0.52}}], "lowest_and_highest_added_atom_over_the_starting_top_Å": [-0.77, -0.77], "mean_distance_to_the_nearest_like_added_atom_Å": {"F": 10.75}, "the_surface's_atoms": [{"atoms": "1 Al, bonded to 1 F of the added atoms", "rise_Å": -0.08, "Bader_charge_e": [2.5, 2.53], "change_of_Löwdin_charge_e": 0.1, "back_bonds_an_atom": {"before": 3.0, "kept": 3.0}, "kept_back_bonds": {"to": "N", "length_Å": [1.9, 1.877], "ICOHP_eV": [-5.55, -5.77], "ICOBI": [0.6, 0.618]}}], "broken_back_bonds_in_the_cell": 0}, "levels_eV": {"about": "The edges are the highest filled and lowest empty levels on the mesh, from the vacuum over the top face. The whole slab's are often states of its untreated back, so the upper half's take only levels with a third or more of their weight above about the starting slab's middle, and can jump by 1 eV or more as a level crosses that share. They are a thin slab's, which may be surface states, and aren't the bulk's ionisation energy or electron affinity.", "edges": {"r²SCAN+rVV10": {"before": {"whole_slab": [-5.17, -2.33], "upper_half": [-5.17, -0.79]}, "after": {"whole_slab": [-5.41, -2.7], "upper_half": [-5.41, -1.0]}}, "HSE06": {"before": {"whole_slab": [-5.81, -2.39], "upper_half": [-5.81, -0.76]}, "after": {"whole_slab": [-6.06, -2.77], "upper_half": [-6.06, -0.93]}}}, "rise_of_the_vacuum_level_over_the_held_atoms'_potential": {"r²SCAN+rVV10": 0.37, "RPBE": 0.36, "rev-vdW-DF2": 0.36, "HSE06": 0.38}}, "other_structures": {"others_that_r²SCAN+rVV10_relaxed_to_within_0.01_to_0.2_eV_a_cell": 4}, "structure": {"about": "Relaxed in r²SCAN+rVV10, in Cartesian Å, and without its 81 deepest atoms.", "cell": [[10.752, 0.0, 0.0], [-5.376, 9.311, 0.0], [0.0, 0.0, 31.0]], "added": ["F 7.16 3.11 12.74"], "others": ["H 2.06 8.77 13.54", "H 4.13 5.28 13.51", "H 2.06 5.46 13.43", "H 9.00 1.56 13.42", "H -1.65 8.10 13.40", "H -0.23 2.12 13.40", "H -2.74 6.50 13.39", "H 6.89 5.34 13.38", "H 1.10 6.75 13.37", "H 1.75 2.23 13.36", "H -1.61 4.22 13.35", "H 5.38 4.25 13.34", "H -3.55 8.41 13.34", "H 7.20 1.06 13.32", "H 2.54 3.62 13.30", "H 0.98 0.45 13.29", "H 5.20 1.03 13.28", "H 4.33 2.49 13.27", "H -0.06 8.24 13.25", "H 5.34 7.26 13.25", "H 4.53 8.75 13.24", "H 3.63 7.31 13.22", "H -0.79 5.68 13.22", "H 0.06 4.20 13.20", "H 3.51 1.02 13.18", "N 9.89 1.47 12.95", "N 1.93 6.34 12.94", "N 7.15 6.21 12.94", "N 1.71 3.15 12.94", "N -0.85 7.68 12.94", "N 1.84 0.03 12.93", "N 4.49 4.53 12.93", "N 7.01 0.15 12.93", "N -0.82 4.68 12.92", "N 4.50 7.77 12.92", "N 4.38 1.53 12.91", "Al 9.86 1.55 11.10", "Al 7.16 0.01 11.10", "Al 1.80 6.22 11.09", "Al 7.17 6.20 11.09", "Al 4.48 4.65 11.08", "Al 1.78 3.10 11.08", "Al -0.90 7.76 11.08", "Al -3.59 9.31 11.08", "Al 7.17 3.11 11.02", "Al -0.89 4.66 10.98", "Al 4.49 7.76 10.98", "Al 4.46 1.55 10.98", "N 0.90 7.76 10.47", "N 0.89 1.55 10.46", "N 8.95 0.00 10.46", "N 3.59 6.20 10.45", "N 6.27 4.65 10.45", "N -1.79 3.10 10.45", "N 6.27 1.56 10.45", "N 0.90 4.67 10.45", "N -1.79 6.21 10.44", "N -4.47 7.75 10.44", "N 3.58 3.11 10.44", "N -1.80 9.30 10.44"]}, "run_times": ["r²SCAN+rVV10 relaxation of the starting surface in our DFT code, with other functionals' single points (144 atoms): 1,039 s on 16 vCPUs (Intel Xeon).", "r²SCAN+rVV10 relaxations of a gas in our DFT code, with other functionals' single points, 5 runs (2 to 4 atoms): 29 to 1,851 s each on 8 vCPUs (AMD EPYC).", "r²SCAN+rVV10 relaxations with the treatment undone, in our DFT code (144 atoms): 691 s on 16 vCPUs (Intel Xeon).", "HSE06 single points in our DFT code, from r²SCAN+rVV10's states, 2 runs (142 to 144 atoms): 405 to 499 s each on 32 vCPUs (AMD EPYC, Intel Xeon).", "basin hopping on the learned potentials PET-MAD-XS and PET-MAD-S (1.6), 2 runs (142 atoms): 1,858 to 2,128 s each on 16 vCPUs (AMD EPYC).", "r²SCAN+rVV10 relaxations of a coverage's candidates in our DFT code, with other functionals' single points (142 atoms): 3,832 s on 16 vCPUs (Intel Xeon).", "relaxations with a learned potential, and not DFT, 2 runs (142 atoms): 1 to 2 s each on one shared H100.", "a look for atoms to remove, on the learned potential PET-MAD-S (1.6): 1 s on 16 vCPUs (AMD EPYC)."]}